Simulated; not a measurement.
{"formula": "Ag7PbP3S12", "space_group": "P2_1/c", "property": "relaxed structure and ground state", "method": {"name": "BLYP", "program": "dft", "in_general": "The crystal is relaxed with density functional theory in a plane-wave PAW code, using BLYP, a GGA functional, with spin. DFT starts from a learned potential's guess (PET-MAD or PET-OMat) where that lies near the starting structure, and from the starting structure too where the guess goes far. A few collinear magnetic orders are tried wherever a moment survives, and the relaxation keeps the starting symmetry unless such an order lowers it. All this is at 0 K, for perfectly ordered crystals, without zero-point energy, spin–orbit coupling, a Hubbard U or long-range dispersion forces.", "caveats": ["Spin–orbit coupling, which is left out, may narrow this gap. In our tests on 186 insulators with lead, pooled over methods from PBE and r²SCAN to hybrids and G₀W₀, it took 0.3 eV off the gap in the median, and up to 1.4."]}, "structure": {"cell": {"a": 11.294, "b": 10.565, "c": 22.968, "beta": 120.37}, "sites": [["Ag", "4e", 0.0174, 0.0766, 0.3916], ["Ag", "4e", 0.0492, 0.6454, 0.5706], ["Ag", "4e", 0.3066, 0.1033, 0.2432], ["Ag", "4e", 0.3131, 0.6122, 0.0819], ["Ag", "4e", 0.3488, 0.6341, 0.9088], ["Ag", "4e", 0.3969, 0.4895, 0.5288], ["Ag", "4e", 0.382, 0.1154, 0.7564], ["Pb", "4e", 0.0986, 0.5241, 0.3068], ["P", "4e", 0.0345, 0.7274, 0.4182], ["P", "4e", 0.322, 0.7564, 0.7355], ["P", "4e", 0.3432, 0.2417, 0.4038], ["S", "4e", 0.0727, 0.2634, 0.687], ["S", "4e", 0.0949, 0.2322, 0.0441], ["S", "4e", 0.13, 0.2358, 0.3498], ["S", "4e", 0.1472, 0.5534, 0.4405], ["S", "4e", 0.1745, 0.6158, 0.953], ["S", "4e", 0.2152, 0.7405, 0.7877], ["S", "4e", 0.2479, 0.5769, 0.1727], ["S", "4e", 0.2766, 0.5998, 0.6715], ["S", "4e", 0.3911, 0.0854, 0.8702], ["S", "4e", 0.4195, 0.2496, 0.0069], ["S", "4e", 0.4228, 0.0873, 0.376], ["S", "4e", 0.4695, 0.2331, 0.1986]], "relaxed_in": "BLYP", "starting_structure": "a measured one from the Crystallography Open Database", "before_relaxation": {"space_group": "P2_1/c", "cell": {"a": 10.74, "b": 9.899, "c": 21.078, "beta": 118.68}, "sites": [["Ag", "4e", 0.0198, 0.1054, 0.4298], ["Ag", "4e", 0.0321, 0.6089, 0.5712], ["Ag", "4e", 0.3215, 0.1099, 0.2414], ["Ag", "4e", 0.3365, 0.6953, 0.0858], ["Ag", "4e", 0.3581, 0.6426, 0.9187], ["Ag", "4e", 0.3824, 0.5097, 0.5307], ["Ag", "4e", 0.3886, 0.1053, 0.7566], ["Pb", "4e", 0.0662, 0.5434, 0.2809], ["P", "4e", 0.0272, 0.7434, 0.417], ["P", "4e", 0.3133, 0.7493, 0.732], ["P", "4e", 0.3305, 0.2486, 0.4052], ["S", "4e", 0.0863, 0.2434, 0.6935], ["S", "4e", 0.1126, 0.2418, 0.0444], ["S", "4e", 0.115, 0.2376, 0.3516], ["S", "4e", 0.1424, 0.567, 0.4332], ["S", "4e", 0.173, 0.6031, 0.9599], ["S", "4e", 0.1973, 0.7095, 0.7837], ["S", "4e", 0.2389, 0.5788, 0.1696], ["S", "4e", 0.286, 0.5947, 0.66], ["S", "4e", 0.3788, 0.0693, 0.8726], ["S", "4e", 0.4021, 0.2494, 0.0137], ["S", "4e", 0.4211, 0.092, 0.3771], ["S", "4e", 0.4795, 0.2376, 0.1927]]}}, "values": {"volume_Å3_per_atom": 25.7, "density_g_per_cm3": 4.05, "formation_energy_eV_per_atom": -0.239, "band_gap_eV": 1.55, "least_direct_gap_eV": 1.55, "magnetic_order": "none"}, "measured": ["The calculation began from the structure of COD 4344998 (Fan et al., Inorganic Chemistry, 2017, doi:10.1021/acs.inorgchem.6b02667)."], "notes_on_the_results": {"notes": ["Relaxed Ag₇PbP₃S₁₂: space group P2_1/c, 92 atoms in the primitive cell, 25.70 Å³ per atom, 4.05 g/cm³", "Neighbours: Ag1 and Ag6 have 3 S at 2.55 to 2.61 Å and 1 Ag at 3.21 to 3.26 Å [AgS₃, with angles of 106 to 139°]. Ag2 has 3 S (1 at 2.47, 1 at 2.49 and 1 at 2.97 Å, the nearest two 152° apart) and 1 Ag at 3.26 Å [AgS₃, with angles of 96, 109 and 152°]. Ag3 has 4 S at 2.62 to 2.87 Å and 1 Ag at 3.06 Å [AgS₄ tetrahedron, angles 94 to 120°]. Ag4 has 3 S (1 at 2.56, 1 at 2.57 and 1 at 2.64 Å) [AgS₃ trigonal plane]. Ag5 has 4 S (2 at 2.64, 1 at 2.65 and 1 at 2.71 Å) [AgS₄ tetrahedron, angles 100 to 116°]. Ag7 has 5 S (3 at 2.57 to 2.68 and 2 at 3.34 to 3.40 Å) and 1 Ag at 3.06 Å [2 more S at 3.96 to 4.04 Å]. Pb has 5 S at 2.85 to 3.17 Å. P1, P2 and P3 have 4 S at 2.04 to 2.16 Å. S1 has 1 P at 2.09 Å, 2 Ag at 2.68 and 3.40 Å and 1 Pb at 3.01 Å. S2 has 1 P at 2.04 Å and 1 Ag at 2.47 Å (P–S–Ag 103°). S3 and S6 have 1 P at 2.08 to 2.09 Å, 1 Ag at 2.57 to 2.65 Å and 1 Pb at 2.95 to 3.17 Å. S4 has 1 P at 2.14 Å, 2 Ag at 2.60 and 2.97 Å and 1 Pb at 2.85 Å. S5, S7 and S11 have 1 P at 2.11 to 2.16 Å and 3 Ag at 2.56 to 2.71 Å. S8 has 1 P at 2.10 Å and 3 Ag (1 at 2.49, 1 at 2.62 and 1 at 3.34 Å). S9 has 1 P at 2.16 Å, 2 Ag at 2.55 and 2.58 Å and 1 Pb at 3.08 Å. S10 and S12 have 1 P at 2.06 to 2.07 Å and 2 Ag at 2.57 to 2.87 Å. The shortest Ag–P distance is 3.53 Å.", "DFT ends in this structure both from the starting structure and from a learned potential's guess.", "Formation energy: −0.239 eV per atom, from fcc Ag (space group Fm-3m), fcc Pb (space group Fm-3m), black P (space group Cmce; measured enthalpies usually start from red P or else from white P, which lies higher) and orthorhombic S₈ (space group Fddd).", "Magnetism: no moments survive from a start with parallel spins.", "Band gap (BLYP): 1.55 eV, direct, at Γ. Spin–orbit coupling, which is left out, may narrow this gap. In our tests on 186 insulators with lead, pooled over methods from PBE and r²SCAN to hybrids and G₀W₀, it took 0.3 eV off the gap in the median, and up to 1.4."]}, "run_times": {"this_calculation": ["The learned potential PET-MAD, first guess at the structure, which DFT may not use (92 atoms): 18 s on 4 vCPUs (Intel Xeon).", "BLYP single point, 3 runs (92 atoms): from 31 s to 2.7 min (both of those: 8 k-points, spin-polarised) on 16 vCPUs, summing to 4.0 min.", "BLYP relaxation, 4 runs (92 atoms): from 16 s (4 k-points, 2 steps) to 7.0 min (8 k-points, 15 steps) on 16 vCPUs, summing to 8.6 min.", "BLYP single point with band energies, 2 runs (92 atoms, 4 k-points): 33 s (bands at 5 k-points) and 1.9 min (bands at 38 k-points) on 16 vCPUs.", "Together these used 4.0 vCPU-hours."]}}